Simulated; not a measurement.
{"formula": "TaCoNiRh", "space_group": "Pmmm", "property": "relaxed structure and formation energy", "method": {"name": "r²SCAN", "program": "dft", "known_error": "On magnetic metals in our tests, it missed measured formation enthalpies by 0.08 eV per atom and volumes by 2% on average. Its competing phases and elements may have used any of our builds. Put on one zero, their energies agreed within 0.13 meV per atom in nine of ten, but about one magnetic run in fifty ended in another state."}, "notes": ["A learned potential took the relaxation's first steps, and DFT finished it. No distortion of lower symmetry was looked for, except any that an order of spins or orbitals brings, so the crystal may be unstable against one.", "The values with spin–orbit coupling rest on a further run, with no atom moved and the spins started along c. All the others leave it out.", "The hull is built from a list of measured and predicted phases of these elements, in the same method. Most of those were relaxed by a learned potential and then loosely by DFT, which in a few left the potential's cell as it was.", "In our tests the cohesive energies of 22 transition metals missed by 0.4 eV per atom on average, and a compound carries its elements' errors in proportion.", "The states at the Fermi level are averaged over about 0.1 eV.", "Our list of phases has no other structure of this formula, so none was compared.", "r²SCAN puts the magnetic metals Cr, Fe and Co too low in energy beside many of their compounds, so one that has been made can seem unstable, most of all where that element is among its competing phases. In our tests, the formation energies of CoSb, Co₂P, Zr₂Co, HfCo₂, FeGe, FeSi and Cr₃Si lay about 0.1 to 0.2 eV per atom above measured ones, but those of Pt's alloys with Cr or Fe (CrPt₃, FePt, FePt₃ and Fe₃Pt) lay about as far below.", "r²SCAN can give a metal moments that are too large, or that the real one lacks, and can choose the wrong order."], "structure": {"cell": {"a": 3.662, "b": 3.723, "c": 3.771}, "sites": [["Ta", "1a", 0, 0, 0], ["Co", "1f", 0.5, 0.5, 0], ["Ni", "1g", 0, 0.5, 0.5], ["Rh", "1d", 0.5, 0, 0.5]], "relaxed_in": "r²SCAN", "before_relaxation": {"source": "a calculated one from the Alexandria database", "space_group": "Pmmm", "cell": {"a": 3.691, "b": 3.742, "c": 3.82}, "sites": [["Ta", "1a", 0, 0, 0], ["Co", "1f", 0.5, 0.5, 0], ["Ni", "1g", 0, 0.5, 0.5], ["Rh", "1d", 0.5, 0, 0.5]]}}, "values": {"formation_energy_eV_per_atom": -0.363, "energy_above_hull_meV_per_atom": 12, "cohesive_energy_eV_per_atom": 6.06, "band_gap_eV": 0.0, "states_at_fermi_level_per_eV_per_atom": 0.28, "unenhanced_sommerfeld_coefficient_mJ_per_K2_per_mol_of_atoms": 0.66, "density_g_per_cm3": 12.97, "volume_Å3_per_atom": 12.85, "magnetic_order": "ferromagnetic", "kind_of_order_is_decided_in_this_method": true, "net_moment_μB_per_formula_unit": 0.87, "formation_energy_with_spin_orbit_eV_per_atom": -0.367, "band_gap_with_spin_orbit_eV": 0.0, "states_at_fermi_level_with_spin_orbit_per_eV_per_atom": 0.28, "dimensions_of_bonding": 3, "is_polar": false, "nearest_neighbours_Å": {"Ni–Rh": 2.61, "Ta–Co": 2.61}, "neighbours": {"Ta": "4 Co at 2.61 Å, 4 Rh at 2.63 Å and 4 Ni at 2.65 Å [cuboctahedron]", "Co": "4 Ta at 2.61 Å, 4 Ni at 2.63 Å and 4 Rh at 2.65 Å [cuboctahedron]", "Ni": "4 Rh at 2.61 Å, 4 Co at 2.63 Å and 4 Ta at 2.65 Å [cuboctahedron]", "Rh": "4 Ni at 2.61 Å, 4 Ta at 2.63 Å and 4 Co at 2.65 Å [cuboctahedron]"}, "shortest_distances_of_other_pairs_Å": {"Ta–Ta": 3.66, "Co–Co": 3.66, "Ni–Ni": 3.66, "Rh–Rh": 3.66}, "lowest_mixture_of_other_formulas": [{"formula": "TaCo2Ni", "space_group": "Cmcm", "share_of_atoms": 0.5, "formation_energy_eV_per_atom": -0.194, "structure_is_from": "our own calculations"}, {"formula": "TaNiRh2", "space_group": "P4/mmm", "share_of_atoms": 0.5, "formation_energy_eV_per_atom": -0.555, "structure_is_from": "Alexandria"}], "energy_above_that_mixture_meV_per_atom": 12}, "notes_on_the_results": {"notes": ["The formation energy is relative to bcc Ta, ferromagnetic fcc Co (lower in r²SCAN than its usual form), ferromagnetic fcc Ni and fcc Rh."]}, "run_times": {"relaxation_and_ground_state": ["The learned potential PET-OMat, first guess at the structure, which DFT may not use (4 atoms): 11 s on 4 vCPUs (AMD EPYC).", "r²SCAN single point, 13 runs: from 5 s (4 atoms, 896 k-points, light settings) to 23 s (8 atoms, 448 k-points, spin-polarised, light settings) on 4 vCPUs (AMD EPYC), summing to 3.4 min.", "r²SCAN single point, 3 runs (spin-polarised): from 16 s (16 atoms, 224 k-points, light settings) to 56 s (16 atoms, 1,014 k-points) on 16 vCPUs (AMD EPYC), summing to 99 s.", "r²SCAN relaxation, 6 runs (spin-polarised): from 9 s (4 atoms, 686 k-points, 7 steps) to 90 s (16 atoms, 1,014 k-points, 4 steps) on 16 vCPUs (AMD EPYC), summing to 2.9 min.", "r²SCAN single point with band energies (4 atoms, 4,056 k-points, bands at 667 k-points, spin-polarised): 16 s on 16 vCPUs (AMD EPYC).", "r²SCAN single point with density of states (4 atoms, 2,662 k-points, spin-polarised): 15 s on 16 vCPUs (AMD EPYC).", "r²SCAN+SOC single point with density of states (4 atoms, 2,662 k-points): 29 s on 16 vCPUs (AMD EPYC).", "Together these used 1.7 vCPU-hours."]}}